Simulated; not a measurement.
{"formula": "Sc3CoSn", "space_group": "P6_3/mmc", "property": "electric field gradients and quadrupole couplings", "method": {"name": "r²SCAN", "program": "dft", "known_error": "These runs use the DFT code's usual PAW data, as the ground state did."}, "notes": ["The gradients are for atoms at rest. Vzz is the tensor's principal value of largest size. A coupling is the size of eQVzz/h, for the isotope's tabulated quadrupole moment Q (Stone, IAEA, INDC(NDS)-0833, 2021).", "Spin–orbit coupling is left out, which can move the gradients at and beside Sn. In our tests it moved some heavy elements' by next to nothing, and Bi's in Bi₂Se₃ by over half.", "The gradients are those of the magnetic state, whose order, uneven filling of the orbitals or slight distortion can give a site a gradient or an asymmetry that the structure's symmetry forbids. Where it makes a site's atoms differ, the largest is given. An NQR line leaves out the hyperfine field of that order, which would split it.", "The remaining notes are on the crystal's structure and ground state.", "r²SCAN puts the magnetic metals Cr, Fe and Co too low in energy beside many of their compounds, so one that has been made can seem unstable, most of all where that element is among its competing phases."], "caution": "Some of these results are doubtful; see the notes after them.", "values": {"sites": {"Sc": {"Vzz_1e21_V_per_m2": -3.94, "asymmetry": 0.56, "Vzz_axis": "at right angles to c", "isotope": "45Sc", "quadrupole_coupling_size_MHz": 21.0, "highest_NQR_line_MHz": 4.34}, "Co": {"Vzz_1e21_V_per_m2": -6.66, "asymmetry": 0.0, "isotope": "59Co", "quadrupole_coupling_size_MHz": 67.6, "highest_NQR_line_MHz": 14.5}, "Sn": {"Vzz_1e21_V_per_m2": -8.3, "asymmetry": 0.0}}}, "structure": {"cell": {"a": 6.898, "c": 5.07}, "sites": [["Sc", "6h", 0.8257, 0.6514, 0.25], ["Co", "2a", 0, 0, 0], ["Sn", "2c", "1/3", "2/3", 0.25]], "relaxed_in": "r²SCAN", "starting_structure": "a calculated one from the Alexandria database"}, "ground_state": {"method": "r²SCAN", "program": "dft", "energy_above_hull_meV_per_atom": 103, "magnetic_order": "antiferromagnetic"}, "notes_on_the_results": {"notes": ["At Co and Sn, a coarser mesh of k-points may change the gradient by up to a quarter, or by 0.04 × 10²¹ V/m² where it is small.", "The remaining notes are on the crystal's structure and ground state.", "DFT often gives a metal weak moments that the real one lacks, so this one's may not be real."]}, "run_times": {"this_property": ["r²SCAN single point with electric field gradients (10 atoms, 2,304 k-points, spin-polarised): 4.5 min on 16 vCPUs (Intel Xeon).", "r²SCAN single point with electric field gradients on a coarser k-mesh as a check (10 atoms, 1,053 k-points, spin-polarised): 4.2 min on 4 vCPUs (Intel Xeon).", "Together these used 89 vCPU-minutes."]}}